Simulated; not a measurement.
{"formula": "Sc2O2Te", "space_group": "I4/mmm", "property": "relaxed structure and formation energy", "method": {"name": "r²SCAN", "program": "dft", "known_error": "On oxides and halides in our tests, it missed measured formation enthalpies by 0.07 eV per atom and volumes by 1% on average. Its competing phases and elements may have used any of our builds. Put on one zero, their energies agreed within 0.13 meV per atom in nine of ten, but about one magnetic run in fifty ended in another state."}, "notes": ["A learned potential took the relaxation's first steps, and DFT finished it. No distortion of lower symmetry was looked for, except any that an order of spins or orbitals brings, so the crystal may be unstable against one.", "The values with spin–orbit coupling rest on a further run, with no atom moved. All the others leave it out.", "The hull is built from a list of measured and predicted phases of these elements, in the same method. Most of those were relaxed by a learned potential and then loosely by DFT, which in a few left the potential's cell as it was.", "In our tests the cohesive energies of 22 transition metals missed by 0.4 eV per atom on average, and a compound carries its elements' errors in proportion.", "The formation energy is relative to hcp Sc (ferromagnetic in r²SCAN, unlike the real metal; the moments lower that metal by about 40 meV per Sc atom), O₂ molecules and trigonal Te."], "caution": "Some of these results are doubtful; see the notes after them.", "structure": {"cell": {"a": 3.712, "c": 11.776}, "sites": [["Sc", "4e", 0, 0, 0.3325], ["O", "4d", 0, 0.5, 0.25], ["Te", "2a", 0, 0, 0]], "relaxed_in": "r²SCAN", "before_relaxation": {"source": "a calculated one from the Alexandria database", "space_group": "I4/mmm", "cell": {"a": 3.734, "c": 11.844}, "sites": [["Sc", "4e", 0, 0, 0.3328], ["O", "4d", 0, 0.5, 0.25], ["Te", "2a", 0, 0, 0]]}}, "values": {"formation_energy_eV_per_atom": -3.005, "energy_above_hull_meV_per_atom": 47, "cohesive_energy_eV_per_atom": 6.21, "band_gap_eV": 0.36, "gap_is_direct": false, "least_direct_gap_eV": 2.01, "density_g_per_cm3": 5.11, "volume_Å3_per_atom": 16.23, "magnetic_order": "none", "formation_energy_with_spin_orbit_eV_per_atom": -3.002, "band_gap_with_spin_orbit_eV": 0.36, "least_direct_gap_with_spin_orbit_eV": 1.9, "dimensions_of_bonding": 3, "is_polar": false, "nearest_neighbours_Å": {"Sc–O": 2.09, "Sc–Te": 3.28}, "neighbours": {"Sc": "4 O at 2.09 Å, 4 Sc at 3.27 Å and 4 Te at 3.28 Å [ScO₄Te₄ square antiprism; 1 more Te at 3.92 Å]", "O": "4 Sc at 2.09 Å", "Te": "8 Sc at 3.28 Å"}, "lowest_mixture_of_other_formulas": [{"formula": "Sc2O3", "space_group": "Ia-3", "share_of_atoms": 0.667, "formation_energy_eV_per_atom": -3.857, "structure_is_from": "the Materials Project"}, {"formula": "Sc2Te3", "space_group": "Fddd", "share_of_atoms": 0.333, "formation_energy_eV_per_atom": -1.443, "structure_is_from": "the Materials Project"}], "energy_above_that_mixture_meV_per_atom": 47}, "notes_on_the_results": {"notes": ["With a gap as narrow as this crystal's, r²SCAN can put the wrong valley lowest, as it does in Ge.", "Through its 4 O and 4 Te, Sc shares faces with 5 Sc, edges with 8 Sc, and corners with 8 Sc.", "Learned potentials relaxed some other structures of this formula and put them higher, and DFT didn't calculate them, so one may still be lower. The nearest is in space group P6_3/mmc, and is estimated to lie about 55 meV per atom higher.", "The relaxed crystal is itself among the listed phases, one built by analogy with a form of Y₂O₂Te.", "No moments survive from a start with parallel spins.", "The band gap is indirect, from a point near k = (0.44, 0, 0) to the zone-boundary point k = (0.5, 0.5, 0). The least direct gap lies at a point near k = (0.42, 0, 0). Here k is in the reciprocal axes of the conventional cell.", "In r²SCAN, a gap as narrow as this crystal's is often half the real one, or less."]}, "run_times": {"relaxation_and_ground_state": ["The learned potential PET-MAD, first guess at the structure, which DFT may not use (5 atoms): 14 s on 4 vCPUs (AMD EPYC).", "r²SCAN single point, 3 runs (5 atoms): from 6 s (147 k-points) to 7 s (512 k-points) on 4 vCPUs (AMD EPYC), summing to 20 s.", "r²SCAN relaxation (5 atoms, 243 k-points, 6 steps): 9 s on 4 vCPUs (AMD EPYC).", "r²SCAN single point with band energies, 3 runs (5 atoms, 288 k-points): from 5 s (bands at 21 k-points) to 13 s (bands at 153 k-points) on 4 vCPUs (AMD EPYC), summing to 24 s.", "r²SCAN+SOC single point with band energies (5 atoms, 147 k-points, bands at 11 k-points): 8 s on 4 vCPUs (AMD EPYC).", "Together these used 5.0 vCPU-minutes."]}}